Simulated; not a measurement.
{"formula": "Mg6Se5S", "space_group": "C2/m", "property": "point defect", "of": {"defect": "interstitial Mg"}, "method": {"name": "r²SCAN supercell at one k-point, searched from several starting structures in PBEsol, corrected for its size, and set against HSE06's band edges", "program": "VASP 6.6.1, with our DFT code for the band edges and the permittivity, and pydefect 0.10.1 for the correction", "known_error": "This sort of defect wasn't checked systematically, but donors' levels deeper than 0.1 eV were 0.4 eV from measured ones on average, and anion vacancies' 0.6 eV; formation energies were 0.5 eV off for Schottky and Frenkel pairs, nearly all in halides, and a like calculation of neutral oxygen vacancies was 0.8 eV off."}, "notes": ["Charges from +2 to −2 were calculated, in a supercell of 48 atoms whose images lie 10.2 Å apart. There, at one mean-value k-point, away from Γ, VASP relaxed twelve defect structures with PBEsol, and then, with r²SCAN, the best at each charge that the defect held. A relaxation stops, often at its first step in the second functional, once it is predicted to gain under 4 meV more in the first or 8 meV in the second, and that gain is counted. One that runs out of steps may have up to 50 meV left. The size correction (after Kumagai and Oba) uses a static permittivity of 17.1 to 17.2 by axis.", "Aligned by the mean electrostatic potential, HSE06's valence-band top lies 0.34 eV below r²SCAN's, and its conduction-band bottom 0.10 eV below r²SCAN's, whose gap is 2.54 eV with the supercell's settings. Unless it is said below, a deep level stays put while those edges move, so its depth changes by that edge's shift.", "Only its likeliest places were calculated, so a lower one may have been missed. Only the nearest neighbours are listed, so longer bonds may be left out. HSE06 often makes so wide a gap too narrow, by a few tenths of an eV or, in the widest, by over 2 eV, so levels may lie further from one edge or both than is given, and one just inside the true gap may be missed. The edges' error also passes into the formation energies of charged states, and of those with a shallow or localised carrier.", "The remaining notes are on the crystal's structure and ground state.", "The gap in r²SCAN is typically 20 to 30% too narrow, by our tests."], "caution": "Some of these results are doubtful; see the notes after them.", "values": {"host_band_gap_eV": 2.78, "stable_charges": [2, 1, 0], "further_charges_may_be_stable": true, "transition_levels": [{"charges": "+2/+1", "above_valence_band_eV": 2.61, "below_conduction_band_eV": 0.17}, {"charges": "+1/0", "above_valence_band_eV": null, "below_conduction_band_eV": null}], "formation_energy_with_fermi_level_at_valence_band_top_eV": {"+2": -1.56, "+1": 1.04, "0": null}, "formation_energy_with_fermi_level_in_mid_gap_eV": 1.21, "growth_for_these_energies": {"favours_the_defect": "most", "chemical_potentials_from_elements_at_0_K_eV": {"Mg": 0.0}, "in_equilibrium_with": ["the phases into which the crystal would decompose, in its place", "elemental Mg"]}, "opposite_growth": {"chemical_potentials_from_elements_at_0_K_eV": {"Mg": -2.91}, "in_equilibrium_with": ["the phases into which the crystal would decompose, in its place", "solid MgSe from the Materials Project", "solid MgSe₂ from the Materials Project"], "adds_to_formation_energy_eV": 2.91}, "unpaired_electrons": {"+2": 0, "+1": 1}, "capture_of_a_carrier": {"charge_before": 1, "captures": "hole", "zero_phonon_line_eV": 2.61, "relaxation_energy_eV": 0.66, "mean_phonon_energy_meV": 28, "huang_rhys_factor": 23.7, "classical_barrier_to_nonradiative_capture_eV": 1.43, "emission_peak_if_radiative_eV": 1.94, "emission_width_at_300_K_eV": 0.46}}, "structure": {"cell": {"a": 6.65, "b": 11.519, "c": 6.648, "beta": 109.47}, "sites": [["Mg", "4i", 0.2573, 0, 0.7463], ["Mg", "8j", 0.2447, 0.3375, 0.7469], ["Se", "2a", 0, 0, 0], ["Se", "4g", 0, 0.3331, 0], ["Se", "4h", 0, 0.1669, 0.5], ["S", "2d", 0, 0.5, 0.5]], "relaxed_in": "r²SCAN", "starting_structure": "a calculated one from the Alexandria database"}, "ground_state": {"method": "r²SCAN", "program": "our DFT code", "energy_above_hull_meV_per_atom": 16, "magnetic_order": "none"}, "notes_on_the_results": {"notes": ["The level (+1/0) isn't given: a further electron may well be held like the one before it, but this method can't show how deeply. It isn't known whether the defect can turn negative.", "At a charge of +2, it has 4 Se at 2.40 Å and 4 Mg at 2.84 to 2.87 Å. At a charge of +1, with one unpaired electron and 46% of the atoms' spin on two Mg, it has 4 Se at 2.44 to 2.62 Å and 4 Mg at 2.70 to 2.92 Å, and one Mg atom has moved 0.7 Å away from it.", "These energies put the crystal 16 meV per atom above its competing phases of other formulas, which is within the functional's error, so it is taken as level with them, which narrows the chemical potentials' range or fixes them.", "At a charge of +1 the defect can capture a hole from the valence-band top, which frees 2.61 eV. The atoms then move, by 4.2 amu^½ Å in mass-weighted distance, and give 0.66 eV to phonons, so the emission peaks at 1.94 eV. Of that relaxation, 0.20 eV is the correction for the cell's size, mostly for the ions' polarisation beyond it. The motion and its forces are only those within the cell. By the forces that set off that motion, the phonons' mean energy is 28 meV, and so the Huang–Rhys factor is 24. That makes the band 0.32 eV wide at half its height in the cold, and 0.46 eV at 300 K. The two states' parabolas cross 1.4 eV up, which is the classical barrier to capture without light. Any error in HSE06's gap passes into these energies. Stiff modes rule the phonons' mean energy, so the Huang–Rhys factor is a lower bound. In our tests in GaN, this method's emission peaks were 0.15 to 0.9 eV too low.", "These further numbers aren't settled. By r²SCAN's own states, at +2, +1 and 0, (+1/0) lies 0.30 eV inside the conduction band. A carrier in a wide orbital is counted from its band edge there, and moves with it from r²SCAN to HSE06. The energy of so spread an electron depends on the cell. At its one k-point, the perfect crystal's lowest empty level lies 0.60 eV above the conduction-band bottom.", "These numbers aren't settled, and are only for information. With the Fermi level at the valence-band top, the formation energy came out at 3.81 eV or less at a charge of 0. A bound isn't a run's energy, but that of the next charge with a weakly bound carrier added.", "With the Fermi level less than 0.78 eV above the valence-band top its energy is below zero, so it would form until it had pushed the Fermi level back."]}, "run_times": {"this_property": ["Our DFT code, r²SCAN single point (12 atoms, 36 k-points): 6 s on 4 vCPUs (AMD EPYC).", "Our DFT code, HSE06 single point with band energies (12 atoms, 36 k-points, bands at 2 k-points): 66 s on 16 vCPUs (AMD EPYC).", "Our DFT code, r²SCAN single point with band energies (12 atoms, 100 k-points, bands at 4 k-points): 13 s on 4 vCPUs (AMD EPYC).", "Our DFT code, r²SCAN DFPT Γ-point phonons, permittivity and Born charges with their ground state (12 atoms, 4×4×4 k-mesh, further k-points of its own for the field's response): 51 s on 16 vCPUs (AMD EPYC).", "pydefect, finite-size charge corrections, 13 runs: 2 to 3 s each on 4 vCPUs, summing to 27 s.", "Its runs, timed or not, include those on the perfect crystal, and any on an element, but not those behind its hull of competing phases."]}}